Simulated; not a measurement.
{"formula": "MgRhF5", "space_group": "C2/c", "property": "large polarons", "method": {"name": "r²SCAN, by Fröhlich's model and Feynman's solution of it, from the band masses, the Born charges and the vibrations at Γ", "program": "dft", "known_error": "In our tests on six simple semiconductors and halides, the electrons' coupling lay within 20% of the value that follows from measurements in five (listed by Devreese, arXiv:cond-mat/0004497) and was half of it in CuCl (whose measured phonon we took from memory), and holes, edges of d or f bands and compounds of Pb, Bi or Po weren't tested."}, "notes": ["The remaining notes are on the crystal's structure and ground state.", "In our tests on compounds of Rh, Ir, Pd, Pt or Au with oxygen or a halogen, the gap in r²SCAN was typically 30 to 50% narrower than HSE06's, which may itself be too wide."], "caution": "The crystal's structure or ground state is in some doubt; see the notes after the results.", "structure": {"cell": {"a": 5.179, "b": 10.076, "c": 7.27, "beta": 108.71}, "sites": [["Mg", "4e", 0, 0.272, 0.25], ["Rh", "4a", 0, 0, 0], ["F", "4e", 0, 0.9174, 0.25], ["F", "8f", 0.1988, 0.1556, 0.1398], ["F", "8f", 0.1746, 0.3868, 0.4612]], "relaxed_in": "r²SCAN", "starting_structure": "a calculated one from the Alexandria database"}, "values": {"electron_frohlich_coupling": null, "electron_polaron_binding_meV": null, "electron_polaron_mass_m_e": null, "hole_frohlich_coupling": null, "hole_polaron_binding_meV": null, "hole_polaron_mass_m_e": null, "mean_longitudinal_polar_phonon_meV": null}, "ground_state": {"method": "r²SCAN", "program": "dft", "energy_above_hull_meV_per_atom": 117, "magnetic_order": "none"}, "notes_on_the_results": {"notes": ["A vibration at Γ is too near zero to tell whether the crystal would distort. It lies at 20i cm⁻¹, and its kinetic energy is 47% F, 27% Mg and 26% Rh. The model can't be solved with that vibration. ε∞, which doesn't depend on the vibrations, is 2.76.", "The remaining notes are on the crystal's structure and ground state.", "The crystal's relaxation moved far from the starting structure.", "Another structure of this formula, one built by analogy with a form of MgCoF₅, in space group C2/c too but with its atoms arranged differently, lies 38 meV per atom below the crystal."]}, "run_times": {"this_property": ["r²SCAN DFPT Γ-point phonons, permittivity and Born charges with their ground state (14 atoms, 96 k-points, further k-points of its own for the field's response): 81 s on 16 vCPUs (Intel Xeon).", "r²SCAN single point with band energies (14 atoms, 60 k-points, bands at 105 k-points): 12 s on 16 vCPUs (Intel Xeon).", "r²SCAN single point with band energies, 5 runs (14 atoms, 60 k-points): from 7 s (bands at 1 k-point) to 30 s (bands at 25 k-points) on 4 vCPUs (Intel Xeon), summing to 63 s.", "Together these used 29 vCPU-minutes."]}}